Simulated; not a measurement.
{"formula": "BaMgCu2Si2", "space_group": "P-3m1", "property": "relaxed structure and formation energy", "method": {"name": "r²SCAN", "program": "dft", "known_error": "On alloys and other crystals with few anions or none in our tests, it missed measured formation enthalpies by 0.05 eV per atom and volumes by 1.5% on average. Its competing phases and elements may have used any of our builds. Put on one zero, their energies agreed within 0.13 meV per atom in nine of ten, but about one magnetic run in fifty ended in another state."}, "notes": ["A learned potential took the relaxation's first steps, and DFT finished it. No distortion of lower symmetry was looked for, except any that an order of spins or orbitals brings, so the crystal may be unstable against one.", "The hull is built from a list of measured and predicted phases of these elements, in the same method. Most of those were relaxed by a learned potential and then loosely by DFT, which in a few left the potential's cell as it was.", "In our tests the cohesive energies of 22 transition metals missed by 0.4 eV per atom on average, and a compound carries its elements' errors in proportion.", "The states at the Fermi level are averaged over about 0.1 eV.", "The formation energy is relative to bcc Ba, hcp Mg, fcc Cu and diamond Si.", "Our list of phases has no other structure of this formula, so none was compared."], "values": {"formation_energy_eV_per_atom": -0.293, "energy_above_hull_meV_per_atom": 77, "cohesive_energy_eV_per_atom": 3.77, "band_gap_eV": 0.0, "states_at_fermi_level_per_eV_per_atom": 0.48, "unenhanced_sommerfeld_coefficient_mJ_per_K2_per_mol_of_atoms": 1.14, "density_g_per_cm3": 4.89, "volume_Å3_per_atom": 19.53, "magnetic_order": "none", "dimensions_of_bonding": 3, "is_polar": false, "nearest_neighbours_Å": {"Cu–Si": 2.44, "Mg–Cu": 2.69, "Ba–Si": 3.39}, "neighbours": {"Ba": "6 Si at 3.39 Å, 6 Cu at 3.62 Å, 2 Mg at 3.86 Å and 6 Ba at 4.19 Å", "Mg": "6 Cu at 2.69 Å and 6 Si at 2.84 Å", "Cu": "4 Si (3 at 2.44 and 1 at 2.65 Å), 3 Mg at 2.69 Å, 3 Cu at 3.36 Å and 3 Ba at 3.62 Å", "Si": "4 Cu (3 at 2.44 and 1 at 2.65 Å), 3 Mg at 2.84 Å and 3 Ba at 3.39 Å"}, "shortest_distances_of_other_pairs_Å": {"Si–Si": 3.82}, "lowest_mixture_of_other_formulas": [{"formula": "Ba2CuSi3", "space_group": "Fddd", "share_of_atoms": 0.5, "formation_energy_eV_per_atom": -0.499, "structure_is_by_analogy": true}, {"formula": "Mg2Cu3Si", "space_group": "P6_3/mmc", "share_of_atoms": 0.5, "formation_energy_eV_per_atom": -0.241, "structure_is_from": "the Materials Project"}], "energy_above_that_mixture_meV_per_atom": 77}, "structure": {"cell": {"a": 4.189, "c": 7.712}, "sites": [["Ba", "1a", 0, 0, 0], ["Mg", "1b", 0, 0, 0.5], ["Cu", "2d", "1/3", "2/3", 0.3487], ["Si", "2d", "1/3", "2/3", 0.6919]], "relaxed_in": "r²SCAN", "before_relaxation": {"source": "a calculated one from the Alexandria database", "space_group": "P-3m1", "cell": {"a": 4.213, "c": 7.767}, "sites": [["Ba", "1a", 0, 0, 0], ["Mg", "1b", 0, 0, 0.5], ["Cu", "2d", "1/3", "2/3", 0.3482], ["Si", "2d", "1/3", "2/3", 0.6948]]}}, "notes_on_the_results": {"notes": ["No lower state came from starting with parallel or opposed spins."]}, "run_times": {"relaxation_and_ground_state": ["The learned potential PET-MAD, first guess at the structure, which DFT may not use (6 atoms): 11 s on 4 vCPUs (Intel Xeon).", "r²SCAN single point, 11 runs: from 5 s (6 atoms, 500 k-points, light settings) to 22 s (12 atoms, 225 k-points, spin-polarised, light settings) on 4 vCPUs (AMD EPYC), summing to 1.7 min.", "r²SCAN single point, 2 runs (12 atoms, 250 k-points, spin-polarised, light settings): 13 to 15 s each on 16 vCPUs (AMD EPYC).", "r²SCAN relaxation (6 atoms, 375 k-points, 6 steps): 12 s on 4 vCPUs (AMD EPYC).", "r²SCAN single point with band energies (6 atoms, 450 k-points, bands at 238 k-points): 21 s on 4 vCPUs (AMD EPYC).", "Together these used 17 vCPU-minutes."]}}